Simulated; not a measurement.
{"formula": "CaPdAgIn", "space_group": "F-43m", "property": "Bader charges", "method": {"name": "r²SCAN, with Bader's analysis of the density", "program": "our DFT code", "known_error": "In our tests on over 100 crystals, our DFT code's and VASP's mean charges of an element differed by 0.01 e in the median, and by about 0.3 e at most, in perchlorates, where our DFT code's match a calculation with all the electrons."}, "notes": ["A Bader charge is not an oxidation state: in a salt it's usually smaller, and in an alloy it also counts how the atoms share the space.", "Our own script averages the atoms' charges, and gives any maximum of the density on a bond between two like atoms of a non-metal or metalloid to those atoms.", "Electrons between the atoms, as in an electride, count as an atom's unless the density has a maximum there."], "values": {"mean_charges_e": {"Ca": 1.36, "Pd": -0.92, "Ag": -0.55, "In": 0.12}, "mean_basin_volumes_Å3": {"Ca": 12.6, "Pd": 23.9, "Ag": 22.4, "In": 21.8}}, "structure": {"cell": {"a": 6.86}, "sites": [["Ca", "4a", 0, 0, 0], ["Pd", "4c", 0.25, 0.25, 0.25], ["Ag", "4d", 0.75, 0.75, 0.75], ["In", "4b", 0.5, 0.5, 0.5]], "relaxed_in": "r²SCAN", "starting_structure": "a calculated one from the Alexandria database"}, "ground_state": {"method": "r²SCAN", "program": "our DFT code", "energy_above_hull_meV_per_atom": 89, "magnetic_order": "none"}, "run_times": {"this_property": ["Our DFT code, r²SCAN single point with Bader charges (4 atoms, 14×14×14 k-mesh): 13 s on 4 vCPUs (AMD EPYC)."]}}